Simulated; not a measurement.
{"formula": "Sr2GeF8", "space_group": "C2/m", "property": "band gap under pressure", "method": {"name": "r²SCAN, from cells of slightly less and more volume with the shape and atoms relaxed, at 0 K", "program": "dft", "known_error": "In our tests of r²SCAN on nine mostly stiff crystals without moments, the gap's dE/d ln V was on average 1.0 eV from the measured one and its dE/dP 7 meV per GPa, though a soft crystal's error per GPa can be many times that."}, "notes": ["The remaining notes are on the crystal's structure and ground state.", "The gap of a halide in r²SCAN is typically 25 to 35% too narrow, by our tests."], "caution": "Some of these results are doubtful; see the notes after them.", "values": {"gap_slope_with_pressure_meV_per_GPa": 44.2, "gap_slope_with_log_volume_eV": -2.73, "least_direct_gap_slope_with_log_volume_eV": -2.73, "hydrostatic_bulk_modulus_GPa": 61.9}, "structure": {"cell": {"a": 9.854, "b": 7.479, "c": 4.677, "beta": 109.62}, "sites": [["Sr", "4i", 0.336, 0, 0.644], ["Ge", "2a", 0, 0, 0], ["F", "4i", 0.111, 0, 0.7727], ["F", "4i", 0.4069, 0, 0.1931], ["F", "8j", 0.1172, 0.1695, 0.242]], "relaxed_in": "r²SCAN", "starting_structure": "a calculated one from the Alexandria database"}, "ground_state": {"method": "r²SCAN", "program": "dft", "energy_above_hull_meV_per_atom": 22, "band_gap_eV": 6.3, "magnetic_order": "none"}, "notes_on_the_results": {"notes": ["With 2% less and more volume (steps of 0.02 in ln V), and the shape and atoms relaxed, the pressure changes by +1.31 and −1.16 GPa, which is a bulk modulus of 61.9 GPa. Each 1% of volume changes a by 0.29%, b by 0.46% and c by 0.27%, and the angles too.", "The r²SCAN gap changes by +58 meV when squeezed and by −52 meV when stretched, so dE/d ln V is −2.73 eV and dE/dP is 44.2 meV per GPa.", "The gap stays direct, so the least direct gap has nearly the same slope.", "In this method a strain lowers the structure's energy, so it is mechanically unstable, and these results are for it with its symmetry kept."]}, "run_times": {"this_property": ["r²SCAN relaxation in a fixed cell, 7 runs (11 atoms, 256 k-points): from 9 s (2 steps) to 14 s (5 steps) on 16 vCPUs (AMD EPYC), summing to 81 s.", "r²SCAN single point with band energies, 3 runs (11 atoms, 60 k-points): from 12 s (bands at 67 k-points) to 13 s (bands at 70 k-points) on 4 vCPUs (AMD EPYC), summing to 37 s.", "Together these used 24 vCPU-minutes."]}}